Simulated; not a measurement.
{"formula": "Hf2Ta2AlC3", "space_group": "P6_3/mmc", "property": "orbital make-up of the electronic states", "method": {"name": "r²SCAN, with Löwdin's projections of the states", "program": "our DFT code", "known_error": "In our tests on 61 crystals, our DFT code and VASP agreed within 0.05 eV on a centre and 1 point on a share nine times in ten, but another choice of orbitals often changes a share by 10 to 60% of itself, and typically moves a centre by 0.1 eV, or by 0.3 for an early metal's d and 0.7 for a metal's p."}, "notes": ["Our DFT code projects the states on free atoms' orbitals, made orthogonal by Löwdin's method, and our own script averages over energy, so counts and shares are approximate.", "A shell's centre is the mean energy of the middle 80% of its filled states, over all its element's atoms, and its marks are the means around their 10% and 90% points. Its count includes its share of the bonds, so a formally empty shell has one too.", "Energies are from the Fermi level, and states are counted down to −17 eV. A shell may have gaps between its marks, so its centre is a mean and needn't be a level. Weight in a distant band can pull a mark far out, and the centre too.", "Densities of states are of both spins, and are converged to about 5%, except beside narrow peaks and in dips. Those at the Fermi level are averaged over about 0.1 eV, so beside a steep edge they take in its tail.", "The rest of the states lies in shells that aren't named, such as most elements' outer s, or in no orbital, as between the atoms. Most metals' empty p shells aren't projected on, so their neighbours' counts and shares take in part of that weight.", "These states are calculated without spin–orbit coupling, which would split Hf 5d and Ta 5d."], "values": {"filled_shells": {"Hf 5d": {"electrons_per_atom": 2.8, "centre_eV": null, "lower_mark_eV": null, "upper_mark_eV": -1.5}, "Ta 5d": {"electrons_per_atom": 3.9, "centre_eV": -3.16, "lower_mark_eV": null, "upper_mark_eV": -0.6}, "Al 3p": {"electrons_per_atom": 2.2, "centre_eV": -3.06, "lower_mark_eV": -6.8, "upper_mark_eV": -1.4}, "C 2p": {"electrons_per_atom": 3.3, "centre_eV": -3.87, "lower_mark_eV": -5.9, "upper_mark_eV": -2.0}}, "states_at_the_fermi_level_per_eV_per_atom": 0.3, "mean_states_per_eV_per_atom_in_ranges_from_the_fermi_level": {"−1.5 to 0 eV": 0.26, "−0.3 to 0 eV": 0.24, "0 to 0.3 eV": 0.25, "0 to 1.5 eV": 0.3}, "shares_at_the_fermi_level_percent": {"Ta 5d": 47, "C 2p": 28, "Hf 5d": 17, "Al 3p": 3, "the rest": 5}, "states_at_the_fermi_level_per_eV_per_atom_of_its_element": {"Hf 5d": 0.2, "Ta 5d": 0.57, "Al 3p": 0.074, "C 2p": 0.23}}, "structure": {"cell": {"a": 3.19, "c": 24.406}, "sites": [["Hf", "4f", "1/3", "2/3", 0.0547], ["Ta", "4e", 0, 0, 0.1607], ["Al", "2c", "1/3", "2/3", 0.25], ["C", "2a", 0, 0, 0], ["C", "4f", "1/3", "2/3", 0.6127]], "relaxed_in": "r²SCAN", "starting_structure": "a calculated one, made by putting other elements into a structure from the Materials Project or the Crystallography Open Database and relaxing it with the learned potential PET-OMat"}, "ground_state": {"method": "r²SCAN", "program": "our DFT code", "energy_above_hull_meV_per_atom": 8, "magnetic_order": "none"}, "notes_on_the_results": {"notes": ["Part of Hf 5d lies far down, among the s bands, which pull its lower mark down to −10.9 eV, and can pull its centre too, which comes out at −4.28 eV, so neither is given as a value.", "Part of Ta 5d lies far down, among the s bands, which pull its lower mark down to −7.7 eV, so that isn't given as a value.", "Within 1.5 eV of the Fermi level the density of states, per eV and atom and averaged over about 0.1 eV, is highest (0.58) at +1.35 eV. Within 1.5 eV of the Fermi level it is lowest (0.097) at +0.55 eV."]}, "run_times": {"this_property": ["Our DFT code, r²SCAN single point with density of states (16 atoms, 507 k-points, 1,728-point k-mesh for the density of states): 25 s on 16 vCPUs (AMD EPYC)."]}}